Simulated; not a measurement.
{"formula": "Ta2Zn3Al3", "space_group": "Pmmm", "property": "electric field gradients and quadrupole couplings", "method": {"name": "r²SCAN", "program": "dft", "known_error": "In our tests on 74 crystals, 83 quadrupole couplings of various elements lay typically 10% from the measured ones, and within 25% four times in five, though small ones can be far off."}, "notes": ["The gradients are for atoms at rest. Vzz is the tensor's principal value of largest size. A coupling is the size of eQVzz/h, for the isotope's tabulated quadrupole moment Q (Stone, IAEA, INDC(NDS)-0833, 2021). A site's number counts its element's sites in the structure's order.", "Spin–orbit coupling is left out, which can move the gradients at and beside Ta. In our tests it moved some heavy elements' by next to nothing, and Bi's in Bi₂Se₃ by over half."], "caution": "Some of these results are doubtful; see the notes after them.", "values": {"sites": {"Ta": {"Vzz_1e21_V_per_m2": null}, "Zn1": {"Vzz_1e21_V_per_m2": 5.14, "asymmetry": 0.05, "isotope": "67Zn", "quadrupole_coupling_size_MHz": 15.2, "highest_NQR_line_MHz": 4.54}, "Zn2": {"Vzz_1e21_V_per_m2": 5.25, "asymmetry": 0.08, "isotope": "67Zn", "quadrupole_coupling_size_MHz": 15.5, "highest_NQR_line_MHz": 4.64}, "Al1": {"Vzz_1e21_V_per_m2": 3.03, "asymmetry": 0.05, "Vzz_axis": "along b", "isotope": "27Al", "quadrupole_coupling_size_MHz": 10.8, "highest_NQR_line_MHz": 3.23}, "Al2": {"Vzz_1e21_V_per_m2": 2.89, "asymmetry": 0.08, "Vzz_axis": "along b", "isotope": "27Al", "quadrupole_coupling_size_MHz": 10.3, "highest_NQR_line_MHz": 3.07}, "Al3": {"Vzz_1e21_V_per_m2": 2.99, "asymmetry": 0.03, "Vzz_axis": "along a", "isotope": "27Al", "quadrupole_coupling_size_MHz": 10.6, "highest_NQR_line_MHz": 3.18}}}, "structure": {"cell": {"a": 3.926, "b": 3.961, "c": 7.755}, "sites": [["Ta", "2q", 0, 0, 0.2515], ["Zn", "1e", 0, 0.5, 0], ["Zn", "2t", 0.5, 0.5, 0.2493], ["Al", "1b", 0.5, 0, 0], ["Al", "1d", 0.5, 0, 0.5], ["Al", "1g", 0, 0.5, 0.5]], "relaxed_in": "r²SCAN", "starting_structure": "a calculated one from the Alexandria database"}, "ground_state": {"method": "r²SCAN", "program": "dft", "energy_above_hull_meV_per_atom": 70, "magnetic_order": "none"}, "notes_on_the_results": {"notes": ["In 10²¹ V/m², Vzz comes out as −0.27 (asymmetry 0.38) at Ta. That isn't given as a value, since it changes much with the k-points.", "By Löwdin's projections, Al1's p orbital along the axis of Vzz holds 0.93 electrons, and the two across it 0.96 each on average; Al2's p orbital along the axis of Vzz holds 0.75 electrons, and the two across it 0.87 each on average; Al3's p orbital along the axis of Vzz holds 0.76 electrons, and the two across it 0.90 each on average. These counts move charge from anions to cations, so they compare only between sites with like neighbours, and to about 0.03 electron. In our tests an imbalance of under 0.2 electron followed the gradient poorly.", "At Zn1 and Zn2, a coarser mesh of k-points may change the gradient by up to a quarter, or by 0.04 × 10²¹ V/m² where it is small."]}, "run_times": {"this_property": ["r²SCAN single point with electric field gradients, 2 runs (8 atoms): 10 s (1,408 k-points) and 19 s (3,150 k-points) on 16 vCPUs (AMD EPYC).", "r²SCAN single point (8 atoms, 800 k-points): 23 s on 4 vCPUs (AMD EPYC).", "Together these used 9.3 vCPU-minutes."]}}